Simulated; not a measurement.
{"formula": "IrSi3P2", "space_group": "P1", "property": "Bader charges", "method": {"name": "r²SCAN, with Bader's analysis of the density", "program": "our DFT code", "known_error": "In our tests on over 100 crystals, our DFT code's and VASP's mean charges of an element differed by 0.01 e in the median, and by about 0.3 e at most, in perchlorates, where our DFT code's match a calculation with all the electrons."}, "notes": ["Sites are numbered by element in the order of the structure's list, and are given only where an element's atoms differ by 0.05 e or more.", "A Bader charge is not an oxidation state: in a salt it's usually smaller, and in an alloy it also counts how the atoms share the space.", "Our own script averages the atoms' charges, and gives any maximum of the density on a bond between two like atoms of a non-metal or metalloid to those atoms.", "The values leave out spin–orbit coupling."], "values": {"mean_charges_e": {"Ir": -1.16, "Si": 1.32, "P": -1.4}, "charges_of_unlike_sites_e": {"Ir1": -1.19, "Ir2": -1.13, "Si1": 1.64, "Si2": 1.16, "Si3": 1.53, "Si4": 1.23, "Si5": 0.63, "Si6": 1.71, "P1": -1.44, "P2": -1.48, "P3": -1.32, "P4": -1.36}, "mean_basin_volumes_Å3": {"Ir": 21.7, "Si": 11.5, "P": 22.0}}, "structure": {"cell": {"a": 5.12, "b": 5.512, "c": 7.581, "alpha": 94.83, "beta": 93.4, "gamma": 109.32}, "sites": [["Ir", "1a", 0, 0, 0], ["Ir", "1a", 0.1248, 0.2476, 0.3958], ["Si", "1a", 0.1921, 0.7263, 0.8242], ["Si", "1a", 0.339, 0.998, 0.2262], ["Si", "1a", 0.4796, 0.2811, 0.6398], ["Si", "1a", 0.6946, 0.6108, 0.0847], ["Si", "1a", 0.7762, 0.2468, 0.1703], ["Si", "1a", 0.8132, 0.8711, 0.4942], ["P", "1a", 0.3161, 0.3879, 0.8979], ["P", "1a", 0.4302, 0.6502, 0.3099], ["P", "1a", 0.6303, 0.965, 0.7504], ["P", "1a", 0.9207, 0.5218, 0.5714]], "relaxed_in": "r²SCAN", "starting_structure": "a calculated one from the Alexandria database"}, "ground_state": {"method": "r²SCAN", "program": "our DFT code", "energy_above_hull_meV_per_atom": 84, "magnetic_order": "none"}, "notes_on_the_results": {"notes": ["The remaining notes are on the crystal's structure and ground state.", "At its size, the gap in r²SCAN is typically 20 to 40% too narrow, by our tests, and can be under half the real one."]}, "run_times": {"this_property": ["Our DFT code, r²SCAN single point with Bader charges (12 atoms, 216 k-points): 18 s on 16 vCPUs (AMD EPYC)."]}}